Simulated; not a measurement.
{"formula": "C14H12S6", "space_group": "C2/c", "property": "band gap", "method": {"name": "HSE06, without phonons or spin–orbit coupling, but for the values that name the coupling", "program": "dft", "known_error": ""}, "structure": {"cell": {"a": 18.719, "b": 6.896, "c": 13.466, "beta": 119.53}, "sites": [["C", "8f", 0.028, 0.2373, 0.232], ["C", "8f", 0.0722, 0.2833, 0.9016], ["C", "8f", 0.0971, 0.2628, 0.1074], ["C", "8f", 0.1224, 0.2824, 0.0284], ["C", "8f", 0.162, 0.2673, 0.2229], ["C", "8f", 0.1804, 0.202, 0.6609], ["C", "8f", 0.238, 0.2912, 0.2341], ["H", "8f", 0.0074, 0.3022, 0.8759], ["H", "8f", 0.0784, 0.1474, 0.8645], ["H", "8f", 0.0901, 0.4018, 0.8645], ["H", "8f", 0.1348, 0.131, 0.6769], ["H", "8f", 0.1578, 0.3474, 0.628], ["H", "8f", 0.184, 0.1203, 0.5939], ["S", "8f", 0.0014, 0.2211, 0.4135], ["S", "8f", 0.1345, 0.2293, 0.3281], ["S", "8f", 0.2283, 0.3075, 0.1001]], "relaxed_in": "r²SCAN+rVV10", "starting_structure": "a measured one from the Crystallography Open Database"}, "values": {"band_gap_eV": 2.97, "gap_type": "direct", "valence_top_at": "Γ", "conduction_bottom_at": "Γ", "least_direct_gap_eV": 2.97, "band_gap_with_spin_orbit_eV": 2.97}, "ground_state": {"method": "r²SCAN+rVV10", "program": "dft", "energy_above_hull_meV_per_atom": 170, "band_gap_eV": 2.15, "magnetic_order": "none"}, "notes_on_the_results": {"notes": ["Spin–orbit coupling doesn't change the gap in r²SCAN on this structure, and so is taken not to change HSE06's.", "The remaining notes are on the crystal's structure and ground state.", "Its volume ends 6% smaller than in the measured structure from which it began. The calculation leaves out thermal and zero-point expansion."]}, "run_times": {"this_property": ["HSE06 single point with band energies (64 atoms, 15 k-points, bands at 5 k-points): 26 s on 32 vCPUs (AMD EPYC).", "r²SCAN single point, 2 runs (64 atoms): 8 s (24 k-points) and 15 s (60 k-points) on 16 vCPUs (AMD EPYC).", "r²SCAN single point with band energies, 2 runs (64 atoms, 24 k-points): 10 s (bands at 5 k-points) and 22 s (bands at 50 k-points) on 16 vCPUs (AMD EPYC).", "r²SCAN+SOC single point with band energies (64 atoms, 24 k-points, with a search for the band edges over many further k-points): 34 s on 16 vCPUs (AMD EPYC).", "Together these used 38 vCPU-minutes.", "Of these, the runs added for a study of the band edges with spin–orbit coupling (methods run: r²SCAN, r²SCAN+SOC) used 24 vCPU-minutes.", "A calculation may also rest on runs that weren't added for it."]}}